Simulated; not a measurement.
{"formula": "ZnSnP2", "space_group": "I-42d", "property": "core-level binding energy in X-ray photoemission", "of": {"line": "Sn 3d5/2"}, "method": {"name": "HSE06 without the valence electrons' spin–orbit coupling, with a core electron taken out of one atom in a supercell of 64 atoms, and the valence electrons relaxed (ΔSCF)", "program": "dft", "known_error": "In our tests without moments, this calculation in HSE06 put 15 measured lines of elements past Ti too low by 0.4 to 2.8 eV, so only differences between one element's crystals should be set against measurements."}, "notes": ["The hole leaves the supercell charged. The DFT code adds 0.17 eV for its periodic images, with the electrons' permittivity of 10.5 to 10.6 that it gives in r²SCAN.", "Counted from the valence band's top, an energy tells as much of that top as of the atom's charge, and a spectrum that is counted from the Fermi level would lie higher.", "The energies are the calculation's own, with no measured line to set their scale. In the supercell, the DFT code's search for a lower state of the electrons was off. Satellites, vibrations and surfaces are left out.", "The remaining notes are on the crystal's structure and ground state.", "The gap in r²SCAN is typically 20 to 30% too narrow, by our tests."], "structure": {"cell": {"a": 5.65, "c": 11.325}, "sites": [["Zn", "4a", 0, 0, 0], ["Sn", "4b", 0, 0, 0.5], ["P", "8d", 0.2283, 0.25, 0.125]], "relaxed_in": "r²SCAN", "starting_structure": "a calculated one from the Materials Project"}, "values": {"binding_energy_from_the_valence_band_top_eV": 482.69, "counted_from": "the valence band's top"}, "ground_state": {"method": "r²SCAN", "program": "dft", "energy_above_hull_meV_per_atom": 0, "magnetic_order": "none"}, "notes_on_the_results": {"notes": ["The same calculation in plain r²SCAN gives 485.40 eV. Part of that difference is the core's own, and alike in all of the element's crystals."]}, "run_times": {"this_property": ["HSE06 single point (8 atoms, 72 k-points): 18 s on 16 vCPUs (AMD EPYC).", "r²SCAN DFPT permittivity and Born charges with their ground state (8 atoms, 5×5×5 k-mesh, 8×8×8 k-mesh for the density and further k-points of its own for the field's response): 22 s on 16 vCPUs (AMD EPYC).", "pydefect, image-charge correction: 2 s on 4 vCPUs (AMD EPYC).", "HSE06 ΔSCF core-level binding energy from a ground state and a spin-polarised core-hole run (64 atoms, 9 k-points): 29 min on 32 vCPUs (AMD EPYC).", "r²SCAN single point (8 atoms, 72 k-points): 6 s on 4 vCPUs (AMD EPYC).", "r²SCAN ΔSCF core-level binding energy from a ground state and a spin-polarised core-hole run (64 atoms, 9 k-points): 65 s on 16 vCPUs (AMD EPYC).", "Together these used 16 vCPU-hours."]}}